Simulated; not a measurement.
{"formula": "Li2ZrO3", "space_group": "C2/c", "property": "a structure, formation energy and energy above competing phases from up to four learned potentials", "method": {"name": "a look by learned potentials, starting from the crystal as relaxed in r²SCAN", "program": "UPET 0.3.1; MACE 0.3.16; ASE 3.30", "run_in": "the learned potential PET-MAD", "as_run": ["Learned potentials relaxed the crystal again, with its symmetry kept, so the structure and all values here come from their relaxations and not from DFT's. They give no moments and no gap. This is PET-MAD's structure."], "in_general": "Up to four learned potentials, and not DFT, relax the crystal, its elements and its likeliest competing phases: PET-MAD 1.6 and PET-OMATPES, which learned r²SCAN, and PET-OMat and MACE-MPA-0, which learned PBE. The first that suits it gives the values. None has dispersion or tells magnetic orders apart. For nine in ten dense, nonmagnetic crystals, volume was within 1% of r²SCAN's, and energy above competing phases within 25 meV per atom. ASE relaxes each structure, and our own scripts compare their energies. A gas is taken as a solid, with a fixed correction to r²SCAN's gas in the potentials that learned that functional."}, "notes": ["potential | learned from | space group | volume (Å³ per atom) | formation energy (eV per atom) | height above the lowest mixture (meV per atom) | height above the formula's lowest other listed structure (meV per atom)", "Fixed settings of the potentials' relaxations of a crystal and its competing phases, unless a run says otherwise: BFGS moves the atoms and the cell together, in steps of up to 0.15 Å, until the forces are under 0.003 eV/Å or ten energies in a row lie within 0.04 meV per atom. It stops after 300 steps, or fewer in a cell of over 20 atoms, and has then settled only if its energy moved by under 2 meV per atom in the last fifth of those steps."], "values": {"volume_in_a_learned_potential_at_its_own_relaxed_structure_in_Å³_per_atom": 10.14, "formation_energy_in_a_learned_potential_at_its_own_relaxed_structures_in_eV_per_atom": -2.969, "energy_above_competing_phases_in_a_learned_potential_at_its_own_relaxed_structures_in_meV_per_atom": -16}, "structure": {"cell": {"a": 5.371, "b": 9.034, "c": 5.397, "beta": 112.03}, "sites": [["Li", "4e", 0, 0.2413, 0.25], ["Li", "4e", 0, 0.925, 0.25], ["Zr", "4e", 0, 0.5913, 0.25], ["O", "4c", 0.25, 0.25, 0], ["O", "8f", 0.2309, 0.4243, 0.5127]], "relaxed_in": "r²SCAN", "starting_structure": "a calculated one from the Materials Project"}, "notes_on_the_results": {"notes": ["Learned potentials relaxed the crystal again, with its symmetry kept, so the structure and all values here come from their relaxations and not from DFT's. They give no moments and no gap. This is PET-MAD's structure.", "Relaxed Li₂ZrO₃: space group C2/c, 12 atoms in the primitive cell, 10.14 Å³ per atom, 4.18 g/cm³", "{\"group\": \"C2/c\", \"cell\": {\"a\": 5.381, \"b\": 9.032, \"c\": 5.406, \"beta\": 112.14}, \"sites\": [[\"Li\", \"4e\", 0, 0.2418, 0.25], [\"Li\", \"4e\", 0, 0.9259, 0.25], [\"Zr\", \"4e\", 0, 0.5917, 0.25], [\"O\", \"4c\", 0.25, 0.25, 0], [\"O\", \"8f\", 0.2301, 0.4242, 0.513]]}", "Neighbours: Li1 has 6 O (2 at 2.14, 2 at 2.22 and 2 at 2.24 Å) [LiO₆ octahedron, angles 84 to 95°]. Li2 has 6 O (2 at 2.04, 2 at 2.19 and 2 at 2.38 Å) [LiO₆ octahedron, uneven bonds, angles 86 to 97°]. Zr has 6 O (2 at 2.08, 2 at 2.10 and 2 at 2.12 Å) [ZrO₆ octahedron, angles 83 to 93°]. O1 has 2 Zr at 2.08 Å and 4 Li (2 at 2.19 and 2 at 2.24 Å). O2 has 4 Li at 2.04 to 2.38 Å and 2 Zr at 2.10 and 2.12 Å. The shortest Li–Li distance is 2.85 Å, Li–Zr 3.01 Å and Zr–Zr 3.17 Å.", "PET-MAD | r²SCAN | C2/c | 10.14 | −2.969 | −16 | 2", "PET-OMATPES | r²SCAN | C2/c | 10.07 | −2.980 | −17 | 1", "PET-OMat | PBE | C2/c | 10.36 | −2.755 | −16 | 4", "MACE-MPA-0 | PBE | C2/c | 10.48 | −2.649 | −14 | 0", "Each potential's energies are on its own scale. It relaxed the elements too, and the listed phases that were likeliest to compete: 7 compounds of other formulas and 2 other structures of this formula. In PET-MAD the energy above these competing phases is −16 meV per atom, which is the height above the mixture. The crystal lies within 5 meV per atom of the lowest other listed structure in that potential, which counts as a tie.", "In each potential, the lowest mixture is 83% Li₆Zr₂O₇ (from the Materials Project, space group C2/c) and 17% ZrO₂ (from the Materials Project, space group P2_1/c), by atoms. In each potential, the formula's lowest other listed structure is Li₂ZrO₃ (structure by analogy, space group C2/m).", "Relaxing the crystal took 11 steps in PET-MAD, 13 steps in PET-OMATPES (from PET-MAD's result), 19 steps in PET-OMat and 15 steps in MACE-MPA-0."]}, "run_times": {"this_calculation": ["The learned potentials MACE-MPA-0, PET-MAD, PET-OMat and PET-OMATPES, relaxation in each, 15 runs: from 20 s (1 atom) to 50 s (30 atoms) on 4 vCPUs (AMD EPYC), summing to 8.8 min."]}}